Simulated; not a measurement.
{"title": "HF turning NH₂ into NH₃, on GaN(10-10), with one OH on each top Ga and one H on each top N (after 1 HF)", "sort": "an anion's removal by an acid", "process": "chemical etching, by neutral molecules or atoms in a vacuum, with no ions, light or solvent", "equation": "*Ga + *NH₂ + HF(g) → *Ga–F + NH₃(g)", "notation": "A star marks an atom that is bound to the rest of the solid, a dot a dangling bond, and (g) one molecule or atom in the gas. A cation is written with every halogen that touches it, shared ones included, and without its other anions, so that isn't its valence.", "surface": "GaN(10-10), with one OH on each top Ga and one H on each top N. The surface had already been through *Ga + *NH + HF(g) → *Ga–F + *NH–H. Each earlier step gave the lowest such product that a search found, whatever its barrier.", "molecules": ["HF, hydrogen fluoride"], "series": [{"series": "A molecule parts over two of the surface's atoms (the etchant: HF; the proton's relay: none; the earlier steps: 1 × HF on one anion; the atoms to which its halves are drawn: a cation and NH₂)", "what_changes": "the surface and its site", "here": "GaN(10-10), with one OH on each top Ga and one H on each top N; Ga and NH₂"}, {"series": "A molecule parts over two of the surface's atoms (the etchant: HX; the proton's relay: none; the surface: GaN(10-10), with one OH on each top Ga and one H on each top N; the earlier steps: 1 × HX on one N; the atoms to which its halves are drawn: Ga and NH₂)", "what_changes": "the halogen X", "here": "F"}], "method": {"slab": "The slab was cut from the bulk crystal, with 4 bilayers and the same ending on its back. That and the lowest 2 bilayers are held. The best arrangements from annealing with the learned potential PET-MAD-S were at most 0.01 eV lower in DFT. For this record DFT relaxed all but the 66 held atoms of the slab's 134 (Ga₄₈N₄₈H₂₅O₁₂F), in a periodic cell of 10.85 by 10.35 Å at 118° (0.99 nm²) that is 27.5 Å high. The cell's sides and the held atoms' places were set beforehand, with our DFT code, another plane-wave PAW code.", "dft": "Plane-wave PAW DFT in VASP 6.6.1, with a cutoff of 500 eV, the Γ point alone, Gaussian smearing of 0.01 eV and a dipole correction. Each gas is one molecule in a box, at the same cutoff. The PAW datasets are VASP's F_GW_new, Ga_d, H_GW, N_GW_new and O_GW_new, whose projectors are applied in real space on slabs. Structures were converged on r²SCAN+rVV10's own forces, to 0.03 eV/Å unless a doubt says otherwise, by our optimiser, in which a learned potential only chooses the next point. Each energy is then a single point from a fresh start, with its total moment held at a whole number. Where a closed shell on a slab had orbitals that polarise easily, or a narrow gap, a start with opposed moments was tried too, and a triplet if that won, if the gap was narrow or, in r²SCAN+rVV10, if one atom had filled and empty levels close together. A molecule with a small gap was tried at other total moments. Other methods began from r²SCAN+rVV10's moments, and on a slab kept an open shell's total. The lowest state is given, and that search can miss a lower one. The values in HSE06-D3(BJ), rev-vdW-DF2 and RPBE are such single points on r²SCAN+rVV10's structures, and not those methods' own minima or saddles. RPBE has no dispersion term, so can put a state that dispersion binds, as it does a large adsorbed molecule, far too high. Short launches in RPBE start each run, seed its spins, and print the charges of r²SCAN+rVV10's orbitals, which they then hold still. Their energies and forces, of which VASP can warn, aren't used. HSE06's exact exchange is on VASP's coarser grid (PRECFOCK = Fast), which by an estimate puts about 1% of such cases off by 0.02 to 0.05 eV, or over 10% of a small value.", "search": "Paths were searched with the potential PET-MAD (PET-MAD-S 1.6, learned from r²SCAN without spin), with D3(BJ) added. From 2 choices of reacting atoms it relaxed 228 poses with the bonds half made, tried to climb from 31 of them to saddles, and drove the bonds from 16 other starts, and found 8 paths, repeats included. 4 of the lowest paths were then tried in DFT. The record gives one that runs downhill from the gas if there is one, and otherwise the lowest, preferring those without side reactions. Each saddle has a negative curvature in DFT, and was followed down on both sides. A lower path, or another reaction altogether, may exist. Any barrier between the gas and the path's start wasn't searched for in DFT. Beside those counts, a second search from 40 new starts, with another learned potential, offered DFT one further path. The path that is given came from it. The lowest product was also sought by a second search, from new starts.", "zero_point_terms": "They are harmonic, from the vibrations of 15 atoms at and around the reacting bonds, with all the others held. DFT's are from central differences of 0.03 Å, which soften the turning of an X–H, so that a free H₂'s or HF's reads up to about 200i cm⁻¹. "}, "known_errors": ["This sort of step hasn't been checked against measurements. Where 17 saddles from the same search were set against experiments, mostly for small molecules on silicon and metals, r²SCAN+rVV10's energy from the gas was off by 0.38 eV on average (70% of their mean size), and too low in 16. These checks, and any counts of repeated searches, are from calculations in our DFT code, another code. The quickest 26 of 28 steps that were searched afresh in both codes had the same sort of outcome, though in one a search found only a part of the path. Their r²SCAN+rVV10 barriers and other energies differed by a mean 0.018 eV (under 2%), and by at most 0.05 eV but for two reaction energies (0.13 and 0.28 eV), whose searches probably found different products. The other 2 weren't compared.", "In a random 44 steps with a whole barrier, a harder search from another seed moved that by a mean 0.04 eV (3%), and lowered no highest saddle by over 0.05 eV, but in two it found only a barrier 0.3 or 0.5 eV (5 or 48%) higher. Of eight with a partial or stray path, it lowered one by 1.05 eV (75% of those barriers' mean). Of 11 with no barrier, it gave a saddle in one. ", "Energies are electronic ones, extrapolated to no smearing, with no zero-point, thermal or entropy terms and no spin–orbit coupling. They hold for this slab and coverage, and the slab's size wasn't varied for this case.", "A surface that earlier steps prepared may not be in its lowest form. "], "doubts": ["Some of these results are doubtful; see the notes after them."], "reacting_bonds": {"mechanism_searched": "The molecule's F goes to Ga. Its H goes to NH₂, which leaves as NH₃.", "site_and_mechanism": "over two bonded atoms", "bonds_to_form": ["Ga74–F135", "N91–H136"], "bonds_to_break": ["F135–H136"], "bonds_free_to_break_or_stay": ["N91–Ga74", "N91–Ga76"]}, "outcome": "One saddle was found on the path.", "values": [{"quantity": "barrier, for a later part of the step", "definition": "The energy of the saddle less that of the adsorbed complex. The path itself starts 0.56 eV above the latter, and no barrier between those two was calculated.", "eV": {"r²SCAN+rVV10": 1.09, "HSE06-D3(BJ)": 1.24, "rev-vdW-DF2": 1.14, "RPBE": 1.05}, "agreement": "The slab's 3 methods with dispersion span 0.15 eV, or 14% of r²SCAN+rVV10's value.", "zero_point_term_to_add_eV": {"r²SCAN+rVV10": -0.02}}, {"quantity": "saddle's energy from the gas, for a later part of the step", "definition": "The energy of the saddle less that of the reactants apart. It's negative where the saddle lies below the gas's level.", "eV": {"r²SCAN+rVV10": 0.3, "HSE06-D3(BJ)": 0.54, "rev-vdW-DF2": 0.45, "RPBE": 0.78}, "agreement": "The slab's 3 methods with dispersion agree on the sign, and span 0.24 eV, or 80% of r²SCAN+rVV10's value. RPBE, without dispersion, has the same sign as r²SCAN+rVV10.", "zero_point_term_to_add_eV": {"r²SCAN+rVV10": 0.04}}, {"quantity": "reverse barrier, for a part of the step", "definition": "The energy of the saddle less that of the path's end.", "eV": {"r²SCAN+rVV10": 1.11, "HSE06-D3(BJ)": 1.03, "rev-vdW-DF2": 0.97, "RPBE": 0.74}, "agreement": "The slab's 3 methods with dispersion span 0.14 eV, or 13% of r²SCAN+rVV10's value.", "zero_point_term_to_add_eV": {"r²SCAN+rVV10": -0.1}}, {"quantity": "adsorption energy", "definition": "The energy of the adsorbed complex less that of the reactants apart. It's negative where the gas binds, before it reacts. Only places near the reacting sites were searched.", "eV": {"r²SCAN+rVV10": -0.79, "HSE06-D3(BJ)": -0.7, "rev-vdW-DF2": -0.69, "RPBE": -0.27}, "agreement": "The slab's 3 methods with dispersion agree on the sign, and span 0.10 eV, or 13% of r²SCAN+rVV10's value. RPBE, without dispersion, has the same sign as r²SCAN+rVV10.", "zero_point_term_to_add_eV": {"r²SCAN+rVV10": 0.05}}, {"quantity": "reaction energy", "definition": "The energy of the products apart less that of the reactants apart. It's negative where the step releases energy. The surface after was relaxed from this path's end, and may not be in its lowest form.", "eV": {"r²SCAN+rVV10": -0.17, "HSE06-D3(BJ)": 0.09, "rev-vdW-DF2": -0.1, "RPBE": -0.4}, "agreement": "The slab's 3 methods with dispersion disagree on the sign, and span 0.26 eV, or 153% of r²SCAN+rVV10's value. RPBE, without dispersion, has the same sign as r²SCAN+rVV10.", "zero_point_term_to_add_eV": {"r²SCAN+rVV10": -0.03}}, {"quantity": "reaction energy to the lowest product found", "definition": "The same equation's energy, to the lowest product of a separate search over sites and conformers, which a learned potential proposed and DFT relaxed. No path to that product was calculated. This case's series take this value. Its route or site: over two bonded atoms. In it Ga74 is bonded to N80, N96, N67 and F135; Ga76 is bonded to N82, N93, N69 and F135; F135 is bonded to Ga74 and Ga76.", "eV": {"r²SCAN+rVV10": -0.64, "HSE06-D3(BJ)": -0.39, "rev-vdW-DF2": -0.59, "RPBE": -0.93}, "agreement": "The slab's 3 methods with dispersion agree on the sign, and span 0.25 eV, or 39% of r²SCAN+rVV10's value. RPBE, without dispersion, has the same sign as r²SCAN+rVV10."}, {"quantity": "reaction energy before anything leaves", "definition": "The energy of the path's end less that of the reactants apart.", "eV": {"r²SCAN+rVV10": -0.81, "HSE06-D3(BJ)": -0.49, "rev-vdW-DF2": -0.52, "RPBE": 0.04}, "agreement": "The slab's 3 methods with dispersion agree on the sign, and span 0.32 eV, or 40% of r²SCAN+rVV10's value. RPBE, without dispersion, has the opposite sign to r²SCAN+rVV10.", "zero_point_term_to_add_eV": {"r²SCAN+rVV10": 0.14}}, {"quantity": "desorption energy of what leaves", "definition": "The energy of the products apart less that of the path's end. It includes the surface's relaxation afterwards, and no barrier to it was searched for. In r²SCAN+rVV10 its surface after the step lies 0.47 eV above the lowest product found, so a better way to the gas may need up to that much less.", "eV": {"r²SCAN+rVV10": 0.64, "HSE06-D3(BJ)": 0.58, "rev-vdW-DF2": 0.42, "RPBE": -0.44}, "agreement": "The slab's 3 methods with dispersion agree on the sign, and span 0.22 eV, or 34% of r²SCAN+rVV10's value. RPBE, without dispersion, has the opposite sign to r²SCAN+rVV10.", "zero_point_term_to_add_eV": {"r²SCAN+rVV10": -0.16}}], "states": {"about": "All of these are r²SCAN+rVV10's, unless a key names another method. An atom's number is its place in the cell, and a bonded neighbour is any atom within about 1.3 times the sum of the covalent radii, which at a saddle can be a mere contact. Energies count from the surface before the step, with any arriving gas far away. An imaginary wavenumber is from DFT's curvature along a direction that the optimiser's model gave, so its size is roughly a lower limit. Stiff vibrations are the harmonic ones above 1300 cm⁻¹, of the atoms around the reacting bonds alone. A slab's gap and edges are those of the whole thin slab at its k-points, surface states and underside included, so they aren't the material's own. Where a molecule has no bound empty level, its LUMO is a state of its box. The dipole is the whole cell's, and is positive where its positive end is on top. Bader's charges are from VASP's smooth valence density, in basins that critic2 found, and in tests lay up to 0.23 e from those of our DFT code (about 6% of Si's, and 10% of H's). ", "in_order": [{"state": "the surface before the step", "is": "a minimum", "lengths_Å": {"N91–Ga74": 1.95, "N91–Ga76": 1.93}, "stiff_vibrations_per_cm": [1677, 2843, 3230, 3341, 3348], "bonded_neighbours_Å": {"Ga74": "N80 1.93, N96 1.93, N67 1.93, N91 1.95", "Ga76": "N93 1.93, N82 1.93, N91 1.93, N69 1.93", "N91": "H134 1.03, H109 1.05, Ga76 1.93, Ga74 1.95"}, "bader_charges_e": {"Ga74": 1.64, "Ga76": 1.65, "N91": -1.51}, "gap_eV": {"r²SCAN+rVV10": 2.89, "HSE06-D3(BJ)": 3.84}, "band_edges_from_the_vacuum_eV": {"r²SCAN+rVV10": {"highest_filled": -6.82, "lowest_empty": -3.93}, "HSE06-D3(BJ)": {"highest_filled": -7.45, "lowest_empty": -3.6}}, "dipole_e_Å": -0.18}, {"state": "the arriving gas", "is": "a molecule of HF", "lengths_Å": {"F135–H136": 0.92}, "stiff_vibrations_per_cm": [4055], "bonded_neighbours_Å": {"F135": "H136 0.92", "H136": "F135 0.92"}, "bader_charges_e": {"F135": -0.77, "H136": 0.77}, "homo_lumo_gap_eV": {"r²SCAN+rVV10": 9.72, "HSE06-D3(BJ)": 10.73}}, {"state": "the adsorbed complex", "is": "a minimum off the path, the lowest that was found with the gas whole, which may lie at another site", "energy_eV": -0.79, "lengths_Å": {"F135–H136": 1.05, "H136–O103": 1.31, "F135–H100": 2.0}, "stiff_vibrations_per_cm": [1669, 1939, 2998, 3258, 3333, 3369], "bonded_neighbours_Å": {"H100": "O99 0.97", "O103": "H104 0.99, Ga88 1.85", "F135": "H136 1.05", "H136": "F135 1.05"}, "bader_charges_e": {"H100": 0.65, "O103": -1.33, "F135": -0.81, "H136": 0.72, "sum over the atoms from the gas": -0.09}, "gap_eV": {"r²SCAN+rVV10": 2.9, "HSE06-D3(BJ)": 3.85}, "dipole_e_Å": -0.33}, {"state": "the path's start", "is": "a minimum", "energy_eV": -0.23, "lengths_Å": {"Ga74–F135": 3.82, "N91–H136": 2.63, "F135–H136": 1.03, "N91–Ga74": 3.37, "N91–Ga76": 2.06}, "other_bonds_since_the_reactants": "Ga74–F133, Ga76–F133 and Ga86–N91 formed"}, {"state": "the saddle", "is": "a saddle", "energy_eV": 0.3, "lengths_Å": {"Ga74–F135": 3.41, "N91–H136": 1.89, "F135–H136": 0.95, "N91–Ga74": 3.39, "N91–Ga76": 2.0}, "angles_deg": {"H136–F135–Ga74": 70, "N91–Ga74–F135": 48, "F135–H136–N91": 147, "Ga74–N91–H136": 68, "Ga76–N91–H136": 142}, "imaginary_wavenumber_per_cm": 317, "stiff_vibrations_per_cm": [1588, 3327, 3346, 3385, 3392, 3430], "bonded_neighbours_Å": {"Ga74": "N80 1.89, N96 1.89, N67 1.90, F133 1.93", "Ga76": "N82 1.94, N93 1.94, N91 2.00, N69 2.06, F133 2.17", "N91": "H134 1.02, H109 1.03, Ga76 2.00, Ga86 2.36", "F135": "H136 0.95", "H136": "F135 0.95"}, "bader_charges_e": {"Ga74": 1.68, "Ga76": 1.69, "N91": -1.43, "F135": -0.81, "H136": 0.76}, "gap_eV": {"r²SCAN+rVV10": 2.84, "HSE06-D3(BJ)": 3.81}, "dipole_e_Å": -0.11, "other_bonds_since_the_reactants": "Ga74–F133, Ga76–F133 and Ga86–N91 formed"}, {"state": "the path's end", "is": "a minimum", "energy_eV": -0.81, "lengths_Å": {"Ga74–F135": 1.98, "N91–H136": 1.02, "F135–H136": 1.67, "N91–Ga74": 3.73, "N91–Ga76": 2.2}, "stiff_vibrations_per_cm": [1641, 1658, 3284, 3370, 3398, 3411, 3468], "bonded_neighbours_Å": {"Ga74": "N80 1.92, N96 1.92, N67 2.02, F135 1.98, F133 2.01", "Ga76": "N93 1.92, N82 1.92, N69 2.06, N91 2.20, F133 2.01", "N91": "H134 1.02, H136 1.02, H109 1.03, Ga76 2.20", "F135": "Ga74 1.98", "H136": "N91 1.02"}, "bader_charges_e": {"Ga74": 1.78, "Ga76": 1.73, "N91": -1.38, "F135": -0.81, "H136": 0.54}, "gap_eV": {"r²SCAN+rVV10": 2.86, "HSE06-D3(BJ)": 3.82}, "dipole_e_Å": -0.05, "other_bonds_since_the_reactants": "Ga74–F133 and Ga76–F133 formed"}, {"state": "the surface after the step", "is": "a minimum", "lengths_Å": {"Ga74–F135": 1.95}, "stiff_vibrations_per_cm": [3256, 3365], "bonded_neighbours_Å": {"Ga74": "N80 1.92, N96 1.92, N67 2.01, F135 1.95, F133 2.13", "Ga76": "N82 1.89, N93 1.90, N69 1.90, F133 1.95", "F135": "Ga74 1.95, Ga86 2.22"}, "bader_charges_e": {"Ga74": 1.76, "Ga76": 1.68, "F135": -0.79}, "gap_eV": {"r²SCAN+rVV10": 2.87, "HSE06-D3(BJ)": 3.83}, "band_edges_from_the_vacuum_eV": {"r²SCAN+rVV10": {"highest_filled": -6.89, "lowest_empty": -4.01}, "HSE06-D3(BJ)": {"highest_filled": -7.52, "lowest_empty": -3.69}}, "dipole_e_Å": -0.21, "other_bonds_since_the_reactants": "Ga74–F133, Ga76–F133 and Ga86–F135 formed"}, {"state": "the leaving gas", "is": "a molecule of NH₃", "lengths_Å": {"N91–H136": 1.01}, "stiff_vibrations_per_cm": [1662, 1662, 3443, 3565, 3565], "bonded_neighbours_Å": {"N91": "H136 1.01, H109 1.01, H134 1.01", "H136": "N91 1.01"}, "bader_charges_e": {"N91": -1.2, "H136": 0.39}, "homo_lumo_gap_eV": {"r²SCAN+rVV10": 6.21, "HSE06-D3(BJ)": 6.76}}]}, "structures": {"about": "Positions in Å of the reacting groups and the atoms that hold them, with the vacuum along +z. The minima and saddles are r²SCAN+rVV10's. The slab is periodic in its plane, so two bonded atoms may be printed a cell apart.", "the path's start": "N67 0.29 -0.59 14.55; N69 3.07 0.99 14.72; Ga74 -0.16 -0.05 16.31; Ga76 2.76 1.69 16.64; N80 -0.90 1.67 16.48; N82 1.86 3.37 16.38; Ga86 0.24 2.90 17.56; N91 1.70 1.81 18.41; N93 4.56 1.68 17.34; N96 -1.05 -1.39 17.31; H109 2.23 2.44 19.02; F133 1.69 -0.19 16.93; H134 1.42 1.01 18.98; F135 -0.31 0.52 20.08; H136 -0.54 1.47 19.75", "the saddle": "N67 0.28 -0.59 14.54; N69 3.07 0.99 14.72; Ga74 -0.17 -0.04 16.30; Ga76 2.79 1.64 16.66; N80 -0.89 1.69 16.47; N82 1.85 3.32 16.45; Ga86 0.24 2.92 17.53; N91 1.91 1.54 18.45; N93 4.62 1.69 17.32; N96 -1.06 -1.38 17.30; H109 2.38 2.25 19.04; F133 1.69 -0.22 16.80; H134 2.10 0.64 18.90; F135 0.00 0.04 19.70; H136 0.40 0.82 19.34", "the path's end": "N67 0.27 -0.54 14.66; N69 3.10 1.00 14.70; Ga74 -0.14 0.01 16.56; Ga76 2.87 1.60 16.65; N80 -0.96 1.74 16.42; N82 1.84 3.22 16.50; Ga86 0.11 3.03 17.41; N91 2.54 1.32 18.80; N93 4.69 1.70 17.26; N96 -1.14 -1.47 17.28; H109 2.64 2.22 19.27; F133 1.85 -0.13 16.79; H134 3.23 0.68 19.20; F135 0.11 0.39 18.48; H136 1.62 0.90 18.98"}, "notes_on_the_results": {"doubts": ["The path's start lies 0.56 eV above the adsorbed complex. No path up to it was converged, so a higher saddle may lie there.", "By the path's start N91, O97, O99 and F133 have already moved by over 1 Å, with Ga74–F133, Ga76–F133 and Ga86–N91 formed, and Ga74–N91 parted. No saddle was located for that, and one may lie higher."]}, "run_times": ["search for the lowest product with the learned potential PET-MAD and D3(BJ), 2 runs (134 to 136 atoms): 424 to 477 s each on 16 vCPUs (AMD EPYC).", "r²SCAN+rVV10 relaxation in VASP, with the learned potential PET-MAD choosing the steps (132 atoms): 1,681 s on 16 vCPUs (AMD EPYC).", "r²SCAN+rVV10 single point in VASP, after a rough start in RPBE, 16 runs (132 to 136 atoms): 324 to 1,367 s each on 32 vCPUs (AMD EPYC, Intel Xeon).", "r²SCAN+rVV10 relaxation of a molecule in VASP, with the learned potential PET-MAD choosing the steps, 3 runs (2 to 4 atoms): 79 to 112 s each on 8 vCPUs (AMD EPYC, Intel Xeon).", "r²SCAN+rVV10 single point of a molecule in VASP, after a rough start in RPBE, 3 runs (2 to 4 atoms): 80 to 98 s each on 8 vCPUs (AMD EPYC, Intel Xeon).", "r²SCAN+rVV10 relaxation in VASP, with the learned potential PET-MAD choosing the steps, 12 runs (132 to 136 atoms): 444 to 1,661 s each on 32 vCPUs (AMD EPYC, Intel Xeon).", "relaxations with the learned potential PET-MAD and D3(BJ), 2 runs (132 to 134 atoms): 144 to 497 s each on 8 vCPUs (AMD EPYC).", "search for the step's paths with the learned potential PET-MAD and D3(BJ) (136 atoms): 6,313 s on 16 vCPUs (AMD EPYC).", "starts for a second search with the learned potential PET-MAD and D3(BJ) (136 atoms): 489 s on 8 vCPUs (AMD EPYC).", "searches for saddles and their ends with a learned potential, and not DFT (136 atoms): 186 s on one shared H100.", "single points on a second search's paths with the learned potential PET-MAD and D3(BJ) (136 atoms): 115 s on 4 vCPUs (AMD EPYC).", "r²SCAN+rVV10 search for saddles and their ends in VASP, with the learned potential PET-MAD choosing the steps (136 atoms): 7,709 s on 32 vCPUs (AMD EPYC).", "first guesses at the step's saddles with the learned potential PET-MAD and D3(BJ) (136 atoms): 339 s on 16 vCPUs (AMD EPYC).", "relaxations with a learned potential, and not DFT (132 atoms): 21 s on one shared H100.", "checks of the proposed structures with the learned potential PET-MAD and D3(BJ) (136 atoms): 36 s on 8 vCPUs (AMD EPYC).", "rev-vdW-DF2 single point in VASP, after a rough start in RPBE, 6 runs (132 to 136 atoms): 235 to 363 s each on 16 vCPUs (AMD EPYC, Intel Xeon).", "RPBE single point in VASP, after a rough start in RPBE, 6 runs (132 to 136 atoms): 278 to 531 s each on 16 vCPUs (AMD EPYC, Intel Xeon).", "HSE06-D3(BJ) single point in VASP, after a rough start in RPBE, 6 runs (132 to 136 atoms): 742 to 974 s each on 32 vCPUs (AMD EPYC, Intel Xeon).", "rev-vdW-DF2 single point of a molecule in VASP, after a rough start in RPBE, 2 runs (2 to 4 atoms): 33 to 34 s each on 8 vCPUs (AMD EPYC).", "RPBE single point of a molecule in VASP, after a rough start in RPBE, 2 runs (2 to 4 atoms): 18 to 20 s each on 8 vCPUs (AMD EPYC).", "HSE06-D3(BJ) single point of a molecule in VASP, after a rough start in RPBE, 2 runs (2 to 4 atoms): 27 to 30 s each on 8 vCPUs (AMD EPYC).", "r²SCAN+rVV10 force constants by finite differences in VASP, 5 runs (132 to 136 atoms): 10,475 to 16,101 s each on 32 vCPUs (AMD EPYC, Intel Xeon).", "r²SCAN+rVV10 force constants by finite differences in VASP, 2 runs (2 to 4 atoms): 263 to 451 s each on 8 vCPUs (AMD EPYC)."]}